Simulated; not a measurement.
{"material": "LaSn₃ on AlN(10-10)", "family": "contacts to nitride semiconductors", "design": {"semiconductor": "AlN", "face": "(10-10)", "contact": "LaSn3"}, "name": "LaSn₃ on AlN(10-10)", "semiconductor": "AlN", "semiconductor_face": "(10-10)", "contact": "LaSn3", "contact_structure": "relaxed from COD 5910073", "contact_space_group": "Pm-3m", "spin": "none, so any magnetic order is left out", "terminating_element": null, "segregated_element": null, "method": "Periodic cells of alternating semiconductor and contact, each with two interfaces and its own orientation of the contact, which takes the strain. The learned potential PET-MAD chose each cell's endings and arrangement. Our DFT code then relaxed all but the semiconductor's middle in r²SCAN (PAW, 480 eV). A barrier joins r²SCAN's Fermi level to the bulk's HSE06 band edges through the electrostatic potential in that middle, with spin–orbit coupling in the valence edge. It and the interface energy are means of the cell's two interfaces. The interface energy is against the bulk semiconductor and the strained contact, whose strain energy is the learned potential's, at the chemical potentials given, which are in the middle of any range that is left free, and against the pure element for any added atoms. That with no reservoir has each cell at the potentials that favour it least, of those that the two crystals allow. A relaxation has settled once its forces are under 0.12 eV/Å and the next step promises under 0.03 eV, or once they are under 0.35 eV/Å and two steps have gained under 0.03 eV.", "check_against_measurements": {"summary": "This method failed its comparison with measurements on such contacts. Against published electron barriers of 13 contacts on GaN and AlN, it was 1.16 eV off (root mean square), though studies of n-type and p-type layers differ by more than that among themselves. Within one study, the difference between two contacts was 1.00 eV off, which is worse than the 0.42 eV of predicting none. AlGaN₂, BN, most compounds and interface energies are unchecked. That comparison came before the search was made to favour stoichiometric faces, and a rerun of most of its cases was still worse than predicting none. The calculated gaps of GaN and AlN are 3.15 and 5.61 eV, against a measured 3.43 (Liu et al., MRS Proceedings) and 6.02 (Physical Review B 82, 075208, 2010). So these values are this method's, and aren't known to be a real contact's.", "properties": {}}, "notes": ["with one cell, the barrier is that of the arrangement found, and another search could give a different one", "every interface is clean and at 0 K; the search lets the outer 3 to 4 Å of each crystal mix, which for a reactive metal can take up most or all of the contact, as that may be only 11 Å thick", "the search is short and can miss the lowest arrangement, and the barriers have no image lowering or band bending", "the k-mesh is shifted to leave out the zone's centre, so states at a band's very edge aren't sampled; a negative barrier means that the Fermi level lies in the band, and its size is rough", "VASP supplied the band edges' small steps from the k-mesh to the true extrema, and the spin–orbit shift", "in choosing the cells, any more or less N than a stoichiometric face has was priced at whichever end of the semiconductor's range of chemical potentials favours it least"], "electron_barrier_eV": 2.39, "hole_barrier_eV": 3.22, "hse06_band_gap_eV": 5.61, "interface_energy_J_per_m2": 1.27, "interface_energy_with_no_reservoir_J_per_m2": 1.57, "values_are": "means over the cells", "cells_without_a_result": 0, "barrier_standard_error_eV": 0.27, "barrier_standard_error_is": "from the 0.27 eV by which such a contact's cells usually scatter", "chemical_potentials_against_the_elements_eV": {"Al": -1.63, "N": -1.63, "La": -1.31, "Sn": -0.44}, "cells": [{"contact_face": "(100)", "contact_strains_percent": [3.6, -2.9], "area_angstrom2": 46.3, "formula": "Al54La8N54Sn20", "electron_barrier_eV": 2.39, "hole_barrier_eV": 3.22, "interface_energy_J_per_m2": 1.27, "k_mesh": [6, 4, 1], "largest_force_eV_per_angstrom": 0.105, "relaxation_settled": true, "thickest_mixed_layer_angstrom": 0.0, "contact_atoms": 28, "contact_atoms_over_3.6_angstrom_from_the_semiconductors": 20, "structure_from_the_learned_potential": {"lattice_angstrom": [[0.0, 4.974, 0.0], [-9.318, 0.0, 0.0], [3.188, -2.465, 41.364]], "species": ["Sn", "Sn", "Sn", "Sn", "Sn", "Sn", "La", "La", "N", "N", "N", "Al", "Al", "Al", "Al", "Al", "N", "N", "N", "Al", "N", "N", "Al", "Al", "Al", "N", "N", "N", "N", "Al", "Al", "Al", "Al", "N", "Al", "N", "Al", "N", "Al", "N", "Al", "N", "Al", "N", "Al", "N", "Al", "N", "Al", "N", "Al", "N", "Al", "N", "Al", "N", "Al", "N", "Al", "N", "Al", "N", "Al", "N", "Al", "N", "Al", "N", "Al", "N", "Al", "N", "Al", "N", "Al", "N", "Al", "N", "Al", "N", "Al", "N", "Al", "N", "Al", "N", "Al", "N", "Al", "N", "Al", "N", "Al", "Al", "Al", "N", "N", "N", "N", "Al", "Al", "Al", "N", "N", "Al", "N", "N", "Al", "Al", "N", "Al", "Al", "Al", "N", "N", "N", "La", "La", "Sn", "Sn", "Sn", "Sn", "Sn", "Sn", "La", "La", "Sn", "Sn", "Sn", "Sn", "Sn", "Sn", "La", "La", "Sn", "Sn"], "cartesian_positions_angstrom": [[-9.184, 0.241, -16.051], [-4.522, 0.238, -15.936], [-6.802, 2.736, -15.92], [-2.256, 2.732, -15.875], [-6.859, 0.278, -13.926], [-2.165, 0.278, -13.825], [-9.178, 2.737, -13.633], [-4.548, 2.721, -13.278], [-9.315, 3.086, -11.227], [-6.146, 3.064, -11.214], [-3.169, 3.069, -11.19], [-6.212, 4.919, -11.166], [-0.019, 4.938, -11.155], [-3.103, 4.926, -11.145], [-1.578, 2.499, -10.363], [-7.731, 2.5, -10.367], [-7.771, 0.596, -10.355], [-1.555, 0.6, -10.323], [-4.663, 0.599, -10.318], [-4.666, 2.495, -10.221], [-7.759, 3.076, -8.555], [-1.558, 3.078, -8.55], [-7.767, 4.974, -8.514], [-1.554, 4.975, -8.5], [-4.661, 4.974, -8.48], [-4.661, 3.084, -8.468], [-9.316, 0.597, -7.635], [-6.22, 0.598, -7.628], [-3.105, 0.598, -7.623], [-9.317, 2.498, -7.641], [-3.092, 2.496, -7.606], [-6.228, 2.496, -7.606], [-6.214, 0.012, -5.814], [-6.216, 3.089, -5.83], [-3.104, 0.012, -5.812], [-3.102, 3.089, -5.829], [0.001, 0.012, -5.822], [0.0, 3.086, -5.848], [-7.765, 2.501, -4.931], [-7.765, 0.602, -4.931], [-4.659, 2.501, -4.931], [-4.659, 0.602, -4.931], [-1.553, 2.501, -4.931], [-1.553, 0.602, -4.931], [-4.659, 0.014, -3.138], [-4.659, 3.089, -3.138], [-1.553, 0.014, -3.138], [-1.553, 3.089, -3.138], [-7.765, 0.014, -3.138], [-7.765, 3.089, -3.138], [-6.212, 2.501, -2.242], [-6.212, 0.602, -2.242], [-3.106, 2.501, -2.242], [-3.106, 0.602, -2.242], [0.0, 2.501, -2.242], [0.0, 0.602, -2.242], [-3.106, 0.014, -0.448], [-3.106, 3.089, -0.448], [0.0, 0.014, -0.448], [0.0, 3.089, -0.448], [-6.212, 0.014, -0.448], [-6.212, 3.089, -0.448], [-4.659, 2.501, 0.448], [-4.659, 0.602, 0.448], [-1.553, 2.501, 0.448], [-1.553, 0.602, 0.448], [-7.765, 2.501, 0.448], [-7.765, 0.602, 0.448], [-1.553, 0.014, 2.242], [-1.553, 3.089, 2.242], [-7.765, 0.014, 2.242], [-7.765, 3.089, 2.242], [-4.659, 0.014, 2.242], [-4.659, 3.089, 2.242], [-3.106, 2.501, 3.138], [-3.106, 0.602, 3.138], [0.0, 2.501, 3.138], [0.0, 0.602, 3.138], [-6.212, 2.501, 3.138], [-6.212, 0.602, 3.138], [0.0, 0.014, 4.931], [0.0, 3.089, 4.931], [-6.212, 0.014, 4.931], [-6.212, 3.089, 4.931], [-3.106, 0.014, 4.931], [-3.106, 3.089, 4.931], [-1.552, 2.5, 5.821], [-1.553, 0.6, 5.847], [-7.767, 2.5, 5.815], [-7.769, 0.603, 5.83], [-4.658, 2.499, 5.812], [-4.656, 0.603, 5.829], [-7.779, 4.984, 7.606], [-4.644, 4.984, 7.607], [-1.551, 4.986, 7.64], [-4.657, 3.087, 7.622], [-1.548, 3.086, 7.634], [-7.772, 3.086, 7.629], [-6.213, 0.599, 8.472], [-6.212, 2.489, 8.481], [-3.105, 2.49, 8.496], [-0.0, 2.49, 8.515], [-3.109, 0.594, 8.547], [-9.31, 0.592, 8.555], [-6.221, 4.984, 10.226], [-3.106, 3.092, 10.314], [-6.215, 3.089, 10.319], [-3.125, 4.99, 10.36], [-9.279, 4.99, 10.365], [-0.004, 3.086, 10.359], [-4.651, 2.446, 11.14], [-1.576, 2.456, 11.152], [-7.762, 2.434, 11.171], [-4.718, 0.588, 11.186], [-7.699, 0.58, 11.224], [-1.546, 0.602, 11.225], [-6.035, 0.252, 13.284], [-1.327, 0.27, 13.622], [-3.633, 2.784, 13.789], [-8.323, 2.784, 13.947], [-3.726, 0.276, 15.856], [-8.275, 0.283, 15.926], [-5.984, 2.751, 15.937], [-1.333, 2.751, 16.042], [-5.977, 0.27, 18.286], [-1.351, 0.269, 18.297], [-8.323, 2.758, 18.365], [-3.651, 2.756, 18.377], [-8.322, 0.269, 20.666], [-3.663, 0.269, 20.695], [-5.993, 2.756, 20.683], [-1.334, 2.756, 20.678], [-6.005, 0.271, 23.062], [-1.323, 0.272, 23.075], [-8.312, 2.76, 22.989], [-3.665, 2.761, 22.999]]}, "structure_relaxed_in_r2scan": {"lattice_angstrom": [[0.0, 4.974, 0.0], [-9.318, 0.0, 0.0], [3.184, -2.501, 41.63]], "species": ["Sn", "Sn", "Sn", "Sn", "Sn", "Sn", "La", "La", "N", "N", "N", "Al", "Al", "Al", "Al", "Al", "N", "N", "N", "Al", "N", "N", "Al", "Al", "Al", "N", "N", "N", "N", "Al", "Al", "Al", "Al", "N", "Al", "N", "Al", "N", "Al", "N", "Al", "N", "Al", "N", "Al", "N", "Al", "N", "Al", "N", "Al", "N", "Al", "N", "Al", "N", "Al", "N", "Al", "N", "Al", "N", "Al", "N", "Al", "N", "Al", "N", "Al", "N", "Al", "N", "Al", "N", "Al", "N", "Al", "N", "Al", "N", "Al", "N", "Al", "N", "Al", "N", "Al", "N", "Al", "N", "Al", "N", "Al", "Al", "Al", "N", "N", "N", "N", "Al", "Al", "Al", "N", "N", "Al", "N", "N", "Al", "Al", "N", "Al", "Al", "Al", "N", "N", "N", "La", "La", "Sn", "Sn", "Sn", "Sn", "Sn", "Sn", "La", "La", "Sn", "Sn", "Sn", "Sn", "Sn", "Sn", "La", "La", "Sn", "Sn"], "cartesian_positions_angstrom": [[-9.213, 0.318, -16.09], [-4.509, 0.325, -15.955], [-6.804, 2.822, -15.933], [-2.269, 2.819, -15.905], [-6.856, 0.338, -13.936], [-2.186, 0.34, -13.833], [-9.186, 2.808, -13.665], [-4.549, 2.791, -13.294], [-9.311, 3.1, -11.236], [-6.145, 3.082, -11.206], [-3.169, 3.085, -11.184], [-6.213, 4.936, -11.166], [-0.009, 4.968, -11.193], [-3.1, 4.943, -11.146], [-1.571, 2.511, -10.378], [-7.734, 2.511, -10.378], [-7.765, 0.607, -10.334], [-1.552, 0.609, -10.313], [-4.662, 0.61, -10.306], [-4.665, 2.502, -10.229], [-7.76, 3.083, -8.547], [-1.554, 3.084, -8.544], [-7.768, 4.98, -8.524], [-1.549, 4.979, -8.513], [-4.66, 4.98, -8.491], [-4.66, 3.091, -8.463], [-9.315, 0.599, -7.629], [-6.219, 0.601, -7.624], [-3.101, 0.601, -7.621], [-9.316, 2.501, -7.646], [-3.089, 2.5, -7.614], [-6.228, 2.5, -7.612], [-6.214, 0.013, -5.824], [-6.216, 3.089, -5.824], [-3.104, 0.013, -5.823], [-3.102, 3.089, -5.824], [0.001, 0.013, -5.83], [0.0, 3.086, -5.842], [-7.765, 2.501, -4.931], [-7.765, 0.602, -4.931], [-4.659, 2.501, -4.931], [-4.659, 0.602, -4.931], [-1.553, 2.501, -4.931], [-1.553, 0.602, -4.931], [-4.659, 0.014, -3.138], [-4.659, 3.089, -3.138], [-1.553, 0.014, -3.138], [-1.553, 3.089, -3.138], [-7.765, 0.014, -3.138], [-7.765, 3.089, -3.138], [-6.212, 2.501, -2.242], [-6.212, 0.602, -2.242], [-3.106, 2.501, -2.242], [-3.106, 0.602, -2.242], [0.0, 2.501, -2.242], [0.0, 0.602, -2.242], [-3.106, 0.014, -0.448], [-3.106, 3.089, -0.448], [0.0, 0.014, -0.448], [0.0, 3.089, -0.448], [-6.212, 0.014, -0.448], [-6.212, 3.089, -0.448], [-4.659, 2.501, 0.448], [-4.659, 0.602, 0.448], [-1.553, 2.501, 0.448], [-1.553, 0.602, 0.448], [-7.765, 2.501, 0.448], [-7.765, 0.602, 0.448], [-1.553, 0.014, 2.242], [-1.553, 3.089, 2.242], [-7.765, 0.014, 2.242], [-7.765, 3.089, 2.242], [-4.659, 0.014, 2.242], [-4.659, 3.089, 2.242], [-3.106, 2.501, 3.138], [-3.106, 0.602, 3.138], [0.0, 2.501, 3.138], [0.0, 0.602, 3.138], [-6.212, 2.501, 3.138], [-6.212, 0.602, 3.138], [0.0, 0.014, 4.931], [0.0, 3.089, 4.931], [-6.212, 0.014, 4.931], [-6.212, 3.089, 4.931], [-3.106, 0.014, 4.931], [-3.106, 3.089, 4.931], [-1.552, 2.499, 5.829], [-1.552, 0.599, 5.84], [-7.767, 2.499, 5.823], [-7.768, 0.602, 5.823], [-4.657, 2.499, 5.822], [-4.655, 0.602, 5.824], [-7.779, 4.986, 7.61], [-4.641, 4.986, 7.612], [-1.55, 4.987, 7.644], [-4.653, 3.087, 7.619], [-1.548, 3.085, 7.627], [-7.77, 3.087, 7.623], [-6.211, 0.603, 8.462], [-6.211, 2.492, 8.49], [-3.1, 2.491, 8.507], [-0.001, 2.492, 8.522], [-3.105, 0.596, 8.54], [-9.311, 0.596, 8.544], [-6.219, 4.987, 10.228], [-3.102, 3.095, 10.306], [-6.213, 3.095, 10.305], [-3.119, 4.996, 10.373], [-9.282, 4.995, 10.372], [0.003, 3.091, 10.334], [-4.649, 2.456, 11.139], [-1.562, 2.479, 11.186], [-7.763, 2.445, 11.168], [-4.718, 0.597, 11.177], [-7.697, 0.592, 11.207], [-1.541, 0.61, 11.229], [-6.043, 0.3, 13.297], [-1.348, 0.318, 13.65], [-3.666, 2.824, 13.804], [-8.337, 2.822, 13.946], [-3.749, 0.334, 15.884], [-8.289, 0.336, 15.928], [-5.982, 2.808, 15.945], [-1.382, 2.8, 16.072], [-6.004, 0.322, 18.332], [-1.363, 0.314, 18.308], [-8.359, 2.8, 18.422], [-3.667, 2.801, 18.427], [-8.34, 0.261, 20.798], [-3.681, 0.262, 20.811], [-6.012, 2.791, 20.815], [-1.353, 2.792, 20.793], [-6.016, 0.307, 23.301], [-1.343, 0.316, 23.278], [-8.322, 2.795, 23.182], [-3.696, 2.794, 23.188]]}}], "notes_on_the_results": {"notes": ["the search could add or remove atoms at the chemical potentials given, as if from a reservoir, and the interface energy includes what that gained; had the two crystals been their only source, with pure elements left over, the same cells would give 1.57 J/m², or less if those elements reacted in turn"]}, "run_times": ["structure search with the learned potential PET-MAD (136 atoms): 782 s on 16 vCPUs (AMD EPYC).", "r²SCAN relaxation in our DFT code (136 atoms): 434 s on 16 vCPUs (Intel Xeon).", "r²SCAN single point in our DFT code (136 atoms): 593 s on 16 vCPUs (Intel Xeon)."]}